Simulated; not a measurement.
{"formula": "CuSbAs2", "space_group": "I-42d", "property": "band gap", "method": {"name": "HSE06, without phonons or spin–orbit coupling, but for the values that name the coupling", "program": "dft", "known_error": "In our tests HSE06 closed several narrow gaps, of up to 0.3 eV, and an optical one of 0.75 eV. A zero can also be false where the real crystal has a lower symmetry."}, "structure": {"cell": {"a": 5.745, "c": 11.568}, "sites": [["Cu", "4a", 0, 0, 0], ["Sb", "4b", 0, 0, 0.5], ["As", "8d", 0.2059, 0.25, 0.125]], "relaxed_in": "r²SCAN+rVV10", "starting_structure": "a calculated one from the Alexandria database"}, "values": {"band_gap_eV": 0.0, "band_gap_with_spin_orbit_eV": 0.0}, "ground_state": {"method": "r²SCAN+rVV10", "program": "dft", "energy_above_hull_meV_per_atom": 67, "band_gap_eV": 0.0, "band_gap_with_spin_orbit_eV": 0.0, "magnetic_order": "none"}, "notes_on_the_results": {"notes": ["The bands touch, cross or nearly do, so any gap is under 0.05 eV.", "The band edges aren't followed once the gap has closed, so how far the bands overlap or have crossed is unknown.", "When HSE06 is made self-consistent with spin–orbit coupling, any gap is still under 0.05 eV."]}, "run_times": {"this_property": ["HSE06 single point with band energies (8 atoms, 75 k-points, bands at 5 k-points): 63 s on 16 vCPUs (AMD EPYC).", "HSE06+SOC single point with band energies (8 atoms, 75 k-points, bands at 1 k-point): 2.9 min on 32 vCPUs (AMD EPYC).", "Together these used 1.8 vCPU-hours."]}}